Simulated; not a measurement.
{"formula": "BaRhAl2", "space_group": "Cmcm", "property": "optical response and colour of a metal", "method": {"name": "r²SCAN", "program": "dft", "known_error": "In our tests on 21 metals, its reflectance near 633 nm missed the measured one by 4 percentage points in the median, but by 19 to 28 in copper, TiN and AuAl₂, and in an earlier test by 38 in VN."}, "notes": ["The spectrum is that of independent particles, without local fields or spin–orbit coupling. The free electrons' damping isn't calculated, but taken as 0.1 eV. The transitions between bands are smeared by 0.1 eV, and their lifetimes, which would smooth peaks and dips, are left out.", "A reflectance is a flat surface's at normal incidence, and the colour is that of its mirror reflection in daylight. They and ε are means over polarisations. The film is free-standing and has that mean ε, and the sunlight is AM1.5G. The sphere is far smaller than the wavelength, and a value for a range is a mean over photon energy.", "The lowest plasmon is taken as the first energy at which ε₁ rises through zero with an ε₂ under 2, or under 5 if that zero is sharp. The strongest peak of energy loss can lie far higher. Over 8 eV ε₁ often grazes zero, so the plasmon can be many eV wide, and another zero could have counted. Its energy hasn't been tested against measurement."], "structure": {"cell": {"a": 4.28, "b": 12.215, "c": 7.319}, "sites": [["Ba", "4c", 0, 0.0409, 0.25], ["Rh", "4c", 0, 0.7844, 0.25], ["Al", "8f", 0, 0.3052, 0.0635]], "relaxed_in": "r²SCAN", "starting_structure": "a calculated one from the Alexandria database"}, "values": {"unscreened_plasma_energy_of_free_electrons_eV": 3.67, "least_unscreened_plasma_energy_over_polarisations_eV": 2.34, "polarisation_of_plasmon_and_onset": "along a", "lowest_plasmon_eV": 11.46, "interband_onset_eV": null, "reflectance_percent": {"450 nm": 39, "550 nm": 45, "633 nm": 53, "650 nm": 55}, "permittivity_at_633_nm": {"ε1": -2.2, "ε2": 7.7}, "interband_ε2": {"0.5 eV": 64, "0.75 eV": 52, "1 eV": 32, "1.25 eV": 18, "1.5 eV": 13, "2 eV": 7.9, "3 eV": 7.1, "5 eV": 5.7}, "plasmonic_quality_−ε1/ε2_at_633_nm": 0.28, "colour_CIELAB": {"L*": 74, "a*": 3, "b*": 8, "C*": 8}, "sunlight_absorbed_by_an_opaque_piece_percent": 42, "daylight_through_a_10_nm_film_percent": 44, "width_of_hyperbolic_range_eV": 0.0, "absorption_of_a_small_sphere_in_water_um2_per_um3": {"400 to 700 nm": 29, "700 to 1350 nm": 6.9}, "mean_interband_ε2_from_800_to_2500_nm": 34}, "ground_state": {"method": "r²SCAN", "program": "dft", "energy_above_hull_meV_per_atom": 61, "magnetic_order": "none"}, "notes_on_the_results": {"notes": ["The free electrons' plasma energy is 3.67 eV (4.3 along a, 2.3 along b and 4.0 along c). The plasmon is given for light polarised along a, where the crystal conducts best. That polarisation's ε₁ first rises through zero at 3.78 eV, but with an ε₂ of 4.9 that is too damped to count as a plasmon. With such a loss a zero counts only if its width is under a fifth of its energy, and this one's width is 2.09 eV. The lowest zero that is sharp, or has little loss, is the plasmon at 11.46 eV.", "For light polarised along a, the ε₂ of the transitions between bands is already over 1 at 0.3 eV, the lowest energy that is looked at, so no onset is given. A clear window, in which it stays under 1 just above the plasmon, is looked for only where the plasmon lies under 5 eV.", "At 633 nm, by axis, ε is −8.3 + 4.7i along a, 4.1 + 11i along b and −2.3 + 7.5i along c. Depending on the polarisation, it reflects 74% along a, 39% along b and 45% along c, a contrast of 35 points.", "The absorption of a small sphere of it in water has no strong, clear peak between 0.5 and 5 eV, but rises to 69 μm² per μm³ by 5 eV. The sphere's plasmon needs ε₁ near −3.5 and a small ε₂.", "From 2.57 eV to 6.43 eV, ε₁ is negative for one polarisation and positive for another, and that is the widest of several such stretches. But to count as hyperbolic it has to be larger in size than ε₂ in both, and no such range is 0.05 eV wide. Within that stretch it comes nearest at 4.80 eV, where ε is 0.80 + 6.3i along a, 2.0 + 5.0i along b and −2.1 + 5.3i along c."]}, "run_times": {"this_property": ["r²SCAN single point with independent-particle optics (8 atoms, 300 k-points, 108 bands, k·p interpolation between the k-points): 1.7 min on 4 vCPUs (AMD EPYC)."]}}